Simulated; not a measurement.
{"formula": "Fr2KTaPo4", "space_group": "I-42m", "property": "orbital make-up of the electronic states", "method": {"name": "r²SCAN+rVV10, with Löwdin's projections of the states", "program": "our DFT code", "known_error": "In our tests on 61 crystals, our DFT code and VASP agreed within 0.05 eV on a centre and 1 point on a share nine times in ten, but another choice of orbitals often changes a share by 10 to 60% of itself, and typically moves a centre by 0.1 eV, or by 0.3 for an early metal's d and 0.7 for a metal's p."}, "notes": ["Our DFT code projects the states on free atoms' orbitals, made orthogonal by Löwdin's method, and our own script averages over energy, so counts and shares are approximate.", "A shell's centre is the mean energy of the middle 80% of its filled states, over all its element's atoms, and its marks are the means around their 10% and 90% points. Its count includes its share of the bonds, so a formally empty shell has one too.", "Energies are from the valence-band top, and states are counted down to −17 eV. A shell may have gaps between its marks, so its centre is a mean and needn't be a level. Weight in a distant band can pull a mark far out, and the centre too.", "The shares of the highest filled and the lowest empty state are means over any states that are degenerate with them. Those within 0.3 eV can differ, since a flatter band nearby can outweigh that state.", "The rest of the states lies in shells that aren't named, such as most elements' outer s, or in no orbital, as between the atoms. Most metals' empty p shells aren't projected on, so their neighbours' counts and shares take in part of that weight.", "These states are calculated without spin–orbit coupling, which would split Po 6p and Ta 5d.", "The remaining notes are on the crystal's structure and ground state.", "One compound that might be among its lowest competing phases, Ta₂₁Po₁₃ (structure by analogy, space group P6mm, with 136 atoms in its primitive cell), went uncalculated, so the energy above the hull may be too low.", "Nearly all the compounds of Fr and Po from which the hull is built are copies of like elements' compounds, so a missing competing phase is likelier than usual.", "Without spin–orbit coupling, the gap in r²SCAN+rVV10 of a compound of Pb, Bi or Po can be far wider than the real one, as it is in PbTe and Bi₂Te₃.", "With spin–orbit coupling a gap in r²SCAN+rVV10 is usually too narrow, so it needn't be nearer the real one than the gap without."], "structure": {"cell": {"a": 9.429, "c": 8.533}, "sites": [["Fr", "4c", 0, 0.5, 0], ["K", "2a", 0, 0, 0], ["Ta", "2b", 0, 0, 0.5], ["Po", "8i", 0.1658, 0.1658, 0.3163]], "relaxed_in": "r²SCAN+rVV10", "starting_structure": "a guess, made by putting other elements into another crystal's structure, with its cell estimated from like compounds, by learned potentials and a fit to DFT's volumes"}, "values": {"filled_shells": {"K 3p": {"electrons_per_atom": 6.0, "centre_eV": -14.03, "lower_mark_eV": -14.1, "upper_mark_eV": -14.0}, "Ta 5d": {"electrons_per_atom": 3.7, "centre_eV": -1.65, "lower_mark_eV": -4.4, "upper_mark_eV": -1.1}, "Po 6p": {"electrons_per_atom": 4.7, "centre_eV": -1.25, "lower_mark_eV": -2.4, "upper_mark_eV": -0.4}}, "shares_within_0.3_eV_of_the_valence_band_top_percent": {"Po 6p": 95, "Ta 5d": 1, "the rest": 3}, "shares_within_0.3_eV_of_the_conduction_band_bottom_percent": {"Ta 5d": 64, "Po 6p": 14, "the rest": 21}, "shares_of_the_highest_filled_state_percent": {"Po 6p": 98, "the rest": 2}, "shares_of_the_lowest_empty_state_percent": {"Ta 5d": 69, "Po 6p": 7, "the rest": 24}}, "ground_state": {"method": "r²SCAN+rVV10", "program": "our DFT code", "energy_above_hull_meV_per_atom": 24, "magnetic_order": "none"}, "notes_on_the_results": {"notes": ["The highest energy at which K 3p holds most of the states is −13.97 eV, and the next band begins 1.75 eV above that."]}, "run_times": {"this_property": ["Our DFT code, r²SCAN+rVV10 single point with density of states (8 atoms, 4×4×4 k-mesh, 9×9×9 k-mesh for the density of states): 59 s on 16 vCPUs (Intel Xeon)."]}}